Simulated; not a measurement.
{"formula": "CoPtTeO6", "space_group": "P4_2nm", "property": "band gap", "method": {"name": "HSE06, without phonons or spin–orbit coupling, but for the values that name the coupling", "program": "dft", "known_error": "In our tests on 44 magnetic insulators of 3d metals, HSE06 missed the measured gap, mostly an edge of absorption, by 0.7 eV on average, and was usually too wide."}, "notes": ["Whether the gap is direct is judged in the zone of the magnetic cell, which is twice as large as the crystal's primitive cell and folds its bands.", "That is with the moments along c, and is only an estimate, since a magnet's band edges may be other states in the two methods.", "The remaining notes are on the crystal's structure and ground state.", "r²SCAN+U can choose the wrong magnetic order, or give one to a crystal that really has none."], "structure": {"cell": {"a": 4.597, "c": 9.331}, "sites": [["Co", "2a", 0, 0, 0], ["Pt", "2a", 0, 0, 0.3338], ["Te", "2a", 0, 0, 0.669], ["O", "4c", 0.1897, 0.1897, 0.5045], ["O", "4c", 0.1923, 0.1923, 0.8286], ["O", "4c", 0.1995, 0.1995, 0.1682]], "relaxed_in": "r²SCAN+U (U = 2.3 eV on Co)", "starting_structure": "a calculated one from the Alexandria database"}, "values": {"band_gap_eV": 1.68, "gap_type": "indirect", "least_direct_gap_eV": 1.79, "band_gap_with_spin_orbit_eV": 1.7, "sizes_of_the_largest_moments_within_atomic_spheres_μB": {"Co": 2.59}}, "ground_state": {"method": "r²SCAN+U", "program": "dft", "energy_above_hull_meV_per_atom": 0, "band_gap_eV": 0.87, "band_gap_with_spin_orbit_eV": 0.89, "magnetic_order": "antiferromagnetic"}, "notes_on_the_results": {"notes": ["The gap with spin–orbit coupling is HSE06's, plus the 0.02 eV that the coupling adds to the gap in r²SCAN+U on this structure."]}, "run_times": {"this_property": ["HSE06 single point with band energies (36 atoms, 45 k-points, bands at 8 k-points, spin-polarised): 3.4 min on 32 vCPUs (AMD EPYC)."]}}